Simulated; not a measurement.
{"formula": "ScZr3N", "space_group": "P2_1/c", "property": "orbital make-up of the electronic states", "method": {"name": "r²SCAN, with Löwdin's projections of the states", "program": "our DFT code", "known_error": "In our tests on 61 crystals, our DFT code and VASP agreed within 0.05 eV on a centre and 1 point on a share nine times in ten, but another choice of orbitals often changes a share by 10 to 60% of itself, and typically moves a centre by 0.1 eV, or by 0.3 for an early metal's d and 0.7 for a metal's p."}, "notes": ["Our DFT code projects the states on free atoms' orbitals, made orthogonal by Löwdin's method, and our own script averages over energy, so counts and shares are approximate.", "A shell's centre is the mean energy of the middle 80% of its filled states, over all its element's atoms, and its marks are the means around their 10% and 90% points. Its count includes its share of the bonds, so a formally empty shell has one too.", "What a shell has below the lowest energy that is counted, as in the 2s bands of N, O and F, is left out, so its count can be short.", "Energies are from the Fermi level, and states are counted down to −12 eV. A shell may have gaps between its marks, so its centre is a mean and needn't be a level. Weight in a distant band can pull a mark far out, and the centre too.", "Densities of states are of both spins, and are converged to about 5%, except beside narrow peaks and in dips. Those at the Fermi level are averaged over about 0.1 eV, so beside a steep edge they take in its tail.", "The rest of the states lies in shells that aren't named, such as most elements' outer s, or in no orbital, as between the atoms. Most metals' empty p shells aren't projected on, so their neighbours' counts and shares take in part of that weight.", "The d shell of Sc is wide enough to take in part of the neighbours' states, so its weight in the filled states and at the Fermi level can be too high."], "caution": "The crystal's structure or ground state is in some doubt; see the notes after the results.", "structure": {"cell": {"a": 8.453, "b": 5.679, "c": 8.356, "beta": 103.11}, "sites": [["Sc", "4e", 0.0644, 0.0814, 0.1874], ["Zr", "4e", 0.1925, 0.5895, 0.0586], ["Zr", "4e", 0.322, 0.0777, 0.9361], ["Zr", "4e", 0.4441, 0.5821, 0.8159], ["N", "4e", 0.438, 0.7478, 0.562]], "relaxed_in": "r²SCAN", "starting_structure": "a calculated one from the Alexandria database"}, "values": {"filled_shells": {"Sc 3d": {"electrons_per_atom": 1.7, "centre_eV": -0.85, "lower_mark_eV": -1.9, "upper_mark_eV": -0.2}, "Zr 4d": {"electrons_per_atom": 2.9, "centre_eV": -1.58, "lower_mark_eV": -4.9, "upper_mark_eV": -0.3}, "N 2p": {"electrons_per_atom": 4.1, "centre_eV": -4.74, "lower_mark_eV": -5.5, "upper_mark_eV": -3.0}}, "states_at_the_fermi_level_per_eV_per_atom": 0.88, "mean_states_per_eV_per_atom_in_ranges_from_the_fermi_level": {"−1.5 to 0 eV": 1.07, "−0.3 to 0 eV": 1.08, "0 to 0.3 eV": 0.81, "0 to 1.5 eV": 0.82}, "shares_at_the_fermi_level_percent": {"Zr 4d": 63, "Sc 3d": 22, "N 2p": 3, "the rest": 13}, "states_at_the_fermi_level_per_eV_per_atom_of_its_element": {"Sc 3d": 0.95, "Zr 4d": 0.92, "N 2p": 0.11}}, "ground_state": {"method": "r²SCAN", "program": "our DFT code", "energy_above_hull_meV_per_atom": 97, "magnetic_order": "ferromagnetic", "kind_of_order_is_decided_in_this_method": false}, "notes_on_the_results": {"notes": ["Within 1.5 eV of the Fermi level the density of states, per eV and atom and averaged over about 0.1 eV, is highest (1.21) at −1.05 eV. It stays above half of that from −1.98 to +0.33 eV, which reaches beyond those 1.5 eV. Within 1.5 eV of the Fermi level it is lowest (0.54) at +0.45 eV.", "The remaining notes are on the crystal's structure and ground state.", "The magnetic order is undecided, since a rougher run with opposed spins, which are slight within the atomic spheres, ended near or below parallel spins and wasn't followed up. DFT often gives a metal weak moments that the real one lacks, so this one's may not be real."]}, "run_times": {"this_property": ["Our DFT code, r²SCAN single point with density of states (20 atoms, 150 k-points, 768-point k-mesh for the density of states, spin-polarised): 3.3 min on 16 vCPUs (AMD EPYC)."]}}